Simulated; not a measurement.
{"formula": "CaLaPtSi3", "space_group": "Fmmm", "property": "electric field gradients and quadrupole couplings", "method": {"name": "r²SCAN", "program": "dft", "known_error": "These runs use's own PAW data, which differ from the ground state's."}, "notes": ["The gradients are for atoms at rest. Vzz is the tensor's principal value of largest size. A coupling is the size of eQVzz/h, for the isotope's tabulated quadrupole moment Q (Stone, IAEA, INDC(NDS)-0833, 2021). A site's number counts its element's sites in the structure's order.", "Spin–orbit coupling is left out, which can move the gradients at and beside Pt. In our tests it moved some heavy elements' by next to nothing, and Bi's in Bi₂Se₃ by over half.", "We haven't compared a gradient at Pt with measurement, so the known error doesn't cover it."], "caution": "Some of these results are doubtful; see the notes after them.", "structure": {"cell": {"a": 8.264, "b": 8.772, "c": 14.17}, "sites": [["Ca", "8f", 0.25, 0.25, 0.25], ["La", "8h", 0, 0.2522, 0], ["Pt", "8i", 0, 0, 0.1653], ["Si", "8i", 0, 0, 0.3317], ["Si", "16n", 0.2481, 0, 0.4156]], "relaxed_in": "r²SCAN", "starting_structure": "a guess, made by putting other elements into another crystal's structure, and relaxing or resizing it with learned potentials"}, "values": {"sites": {"Ca": {"Vzz_1e21_V_per_m2": -1.02, "asymmetry": 0.64, "isotope": "43Ca", "quadrupole_coupling_size_MHz": 1.0, "highest_NQR_line_MHz": 0.206}, "La": {"Vzz_1e21_V_per_m2": -2.27, "asymmetry": 0.1, "isotope": "139La", "quadrupole_coupling_size_MHz": 11.3, "highest_NQR_line_MHz": 2.42}, "Pt": {"Vzz_1e21_V_per_m2": 43.5, "asymmetry": 0.04, "Vzz_axis": "along b"}, "Si1": {"Vzz_1e21_V_per_m2": -2.34, "asymmetry": 0.89}, "Si2": {"Vzz_1e21_V_per_m2": 2.23, "asymmetry": 0.76}}}, "ground_state": {"method": "r²SCAN", "program": "dft", "energy_above_hull_meV_per_atom": 0, "magnetic_order": "none"}, "notes_on_the_results": {"notes": ["By Löwdin's projections in the DFT code, Pt's d orbitals hold 9.06 electrons, and dxy + dx²−y² − (dxz + dyz)/2 − dz² is −0.15, with z along the axis of Vzz. These counts move charge from anions to cations, so they compare only between sites with like neighbours, and to about 0.03 electron. A positive imbalance makes Vzz more positive, but uneven p orbitals, which aren't counted, often outweigh it.", "The gradient at Pt is what is left of large parts that cancel.", "At Ca, La, Si1 and Si2, a coarser mesh of k-points may change the gradient by up to a quarter, or by 0.04 × 10²¹ V/m² where it is small.", "Where the asymmetry is near 1, Vzz's sign and axis say little."]}, "run_times": {"this_property": ["r²SCAN single point with electric field gradients (12 atoms, 768 k-points): 48 s on 4 vCPUs (Intel Xeon).", "r²SCAN single point with electric field gradients on a coarser k-mesh as a check (12 atoms, 360 k-points): 54 s on 4 vCPUs (Intel Xeon).", "r²SCAN single point (12 atoms, 360 k-points): 12 s on 16 vCPUs (AMD EPYC).", "Together these used 10 vCPU-minutes."]}}